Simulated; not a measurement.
{"formula": "YCd4O(BO3)3", "space_group": "Cm", "property": "electronic permittivity and Born charges", "method": {"name": "HSE06 perturbation theory, with the ions held, on the structure from r²SCAN", "program": "dft", "known_error": "In our tests of HSE06 on 19 crystals without moments, the electronic permittivity was typically 2% from the measured one, and at worst 35% too low."}, "notes": ["The indices and the reflectance, at normal incidence, hold well below the gap and above the vibrations, and the polarisability is by Clausius and Mossotti's relation. A single permittivity is a mean over directions, and the single index and the reflectance follow from the mean electronic permittivity. The principal indices are listed lowest first, and the birefringence is their spread.", "Tensors have x along a and y in the plane of a and b, and a Born tensor is that of the atom at its site's listed position, with a row for each direction of the field. An element's sites are numbered in the structure's order.", "The structure's stability wasn't tested in HSE06.", "The remaining notes are on the crystal's structure and ground state.", "The gap in r²SCAN is typically 20 to 30% too narrow, by our tests."], "values": {"electronic_permittivity": 3.39, "refractive_index": 1.84, "principal_refractive_indices": [1.807, 1.844, 1.875], "birefringence": 0.069, "reflectance_below_the_gap": 0.088, "electronic_polarisability_Å3_per_formula_unit": 22.7, "electronic_permittivity_tensor": [[3.49, 0, 0.08], [0, 3.4, 0], [0.08, 0, 3.29]], "born_charges_e": [{"site": "Y", "mean": 3.81, "tensor": [[3.6, 0, -0.15], [0, 3.68, 0], [-0.08, 0, 4.13]]}, {"site": "Cd1", "mean": 2.46, "tensor": [[2.48, 0.14, 0], [0.12, 2.42, 0.02], [0.03, 0.03, 2.49]]}, {"site": "Cd2", "mean": 2.48, "tensor": [[2.54, 0.04, 0.02], [0.01, 2.47, 0.02], [-0.02, 0.03, 2.44]]}, {"site": "B1", "mean": 2.16, "tensor": [[2.76, 0, 0.71], [0, 3.15, 0], [0.6, 0, 0.58]]}, {"site": "B2", "mean": 2.04, "tensor": [[2.53, 0.53, 0.58], [0.31, 2.12, -0.89], [0.65, -0.87, 1.47]]}, {"site": "O1", "mean": -2.11, "tensor": [[-3.0, 0, -0.38], [0, -1.54, 0], [-0.33, 0, -1.8]]}, {"site": "O2", "mean": -2.31, "tensor": [[-2.41, 0, 0.03], [0, -2.03, 0], [-0.01, 0, -2.5]]}, {"site": "O3", "mean": -1.95, "tensor": [[-2.17, 0.35, 0.03], [0.25, -2.17, -0.23], [0.01, -0.19, -1.51]]}, {"site": "O4", "mean": -1.94, "tensor": [[-2.19, 0.23, -0.45], [0.34, -1.78, 0.1], [-0.5, 0.04, -1.85]]}, {"site": "O5", "mean": -1.94, "tensor": [[-1.93, -0.44, -0.18], [-0.37, -2.43, -0.11], [-0.14, -0.09, -1.45]]}, {"site": "O6", "mean": -1.93, "tensor": [[-1.73, -0.04, -0.1], [-0.02, -2.25, 0.59], [-0.11, 0.57, -1.79]]}]}, "structure": {"cell": {"a": 7.924, "b": 15.726, "c": 3.491, "beta": 99.99}, "sites": [["Y", "2a", 0.0006, 0, -0.0041], ["Cd", "4b", 0.1401, 0.3882, 0.3351], ["Cd", "4b", 0.2615, 0.184, 0.6337], ["B", "2a", 0.3693, 0, 0.7062], ["B", "4b", 0.4513, 0.3039, 0.0868], ["O", "2a", 0.195, 0, 0.5832], ["O", "2a", 0.8236, 0, 0.4231], ["O", "4b", 0.0879, 0.1417, 0.0681], ["O", "4b", 0.2901, 0.324, 0.8919], ["O", "4b", 0.4556, 0.0763, 0.7671], ["O", "4b", 0.476, 0.2323, 0.3129]], "relaxed_in": "r²SCAN", "starting_structure": "a measured one from the Crystallography Open Database"}, "ground_state": {"method": "r²SCAN", "program": "dft", "energy_above_hull_meV_per_atom": 5, "magnetic_order": "none"}, "run_times": {"this_property": ["HSE06 single point (18 atoms, 20 k-points): 25 s on 16 vCPUs (Intel Xeon).", "HSE06 DFPT permittivity and Born charges with their ground state (18 atoms, 20 k-points, further k-points of its own for the field's response): 1.8 min on 16 vCPUs (AMD EPYC).", "Together these used 36 vCPU-minutes."]}}